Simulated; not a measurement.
{"formula": "Ba2GdInSe5", "space_group": "Cmc2_1", "property": "relaxed structure and ground state", "method": {"name": "BEEF-vdW", "program": "VASP 6.6.1", "in_general": "The crystal is relaxed with density functional theory in VASP, a plane-wave PAW code, using BEEF-vdW, a nonlocal van der Waals functional that was trained on molecules, solids and surfaces, with spin. DFT starts from a learned potential's guess (PET-MAD or PET-OMat) where that lies near the starting structure, and from the starting structure too where the guess goes far. A few collinear magnetic orders are tried wherever a moment survives, and the relaxation keeps the starting symmetry unless such an order lowers it. All this is at 0 K, for perfectly ordered crystals, without zero-point energy, spin–orbit coupling or a Hubbard U. VASP gives the energies, forces and stresses, and our own optimiser moves the atoms and the cell, with the stress corrected for the finite cutoff."}, "caution": "Some of these results are doubtful; see the notes after them.", "values": {"volume_Å3_per_atom": 31.7, "density_g_per_cm3": 5.48, "formation_energy_eV_per_atom": -1.689, "band_gap_eV": 1.13, "least_direct_gap_eV": 1.13, "magnetic_order": "antiferromagnetic", "net_spin_moment_μB_per_formula_unit": 0.0, "largest_atomic_spin_moment_μB": 6.89}, "structure": {"cell": {"a": 4.356, "b": 19.293, "c": 13.581}, "sites": [["Ba", "4a", 0, 0.1177, 0], ["Ba", "4a", 0, 0.1313, 0.3647], ["Gd", "4a", 0, 0.2098, 0.6613], ["In", "4a", 0, 0.4467, 0.2447], ["Se", "4a", 0, 0.0491, 0.6312], ["Se", "4a", 0, 0.2912, 0.0205], ["Se", "4a", 0, 0.3132, 0.3111], ["Se", "4a", 0, 0.3552, 0.6793], ["Se", "4a", 0, 0.4954, 0.9146]], "relaxed_in": "BEEF-vdW", "starting_structure": "a measured one from the Crystallography Open Database", "before_relaxation": {"space_group": "Cmc2_1", "cell": {"a": 4.269, "b": 18.79, "c": 13.269}, "sites": [["Ba", "4a", 0, 0.1166, 0], ["Ba", "4a", 0, 0.1319, 0.3678], ["Gd", "4a", 0, 0.2109, 0.664], ["In", "4a", 0, 0.4485, 0.2447], ["Se", "4a", 0, 0.0491, 0.6321], ["Se", "4a", 0, 0.2909, 0.0217], ["Se", "4a", 0, 0.3138, 0.314], ["Se", "4a", 0, 0.3581, 0.6814], ["Se", "4a", 0, 0.495, 0.9157]]}}, "measured": ["Measured at 153 K: a = 4.269 Å, b = 18.790 Å and c = 13.269 Å (Yin et al., Inorganic Chemistry, 2012; COD 4329521). The relaxed volume is 7.2% larger. In the measured cell, the relaxed fractional coordinates put every atom within 0.06 Å of its measured place."], "notes_on_the_results": {"notes": ["Relaxed Ba₂GdInSe₅: space group Cmc2_1, 18 atoms in the primitive cell, 31.70 Å³ per atom, 5.48 g/cm³", "Neighbours: Ba1 and Ba2 have 8 Se at 3.31 to 3.95 Å [more Se from 4.71 Å]. Gd has 6 Se at 2.82 to 3.13 Å [GdSe₆ octahedron, uneven bonds, angles 84 to 97°]. In has 4 Se (1 at 2.56, 2 at 2.67 and 1 at 2.73 Å) [InSe₄, with angles of 97, 103, 109 and 120°]. Se1 has 2 In at 2.67 Å (109° apart), 1 Gd at 3.13 Å and 2 Ba at 3.68 and 3.95 Å. Se2 has 2 Gd at 2.90 Å (97° apart) and 3 Ba (1 at 3.36 and 2 at 3.38 Å). Se3 has 1 In at 2.73 Å, 2 Gd at 3.01 Å and 3 Ba (1 at 3.58 and 2 at 3.62 Å). Se4 has 1 Gd at 2.82 Å and 4 Ba (2 at 3.31 and 2 at 3.34 Å). Se5 has 1 In at 2.56 Å and 4 Ba (2 at 3.34 and 2 at 3.41 Å). The shortest Gd–In distance is 3.89 Å.", "Formation energy: −1.689 eV per atom, from bcc Ba (space group Im-3m), hcp Gd (space group P6_3/mmc, antiferromagnetic in BEEF-vdW, unlike the real metal), tetragonal In (space group I4/mmm) and trigonal Se (space group P3_121).", "Magnetism: undecided, since the lowest states are too close to rank with confidence. One has a net moment of 7.0 μB per formula unit, and the results here are for another, which is antiferromagnetic, with no net moment. Spins are parallel out to 4.36 Å, and opposed in all of the Gd–Gd pairs at 7.30 Å and in none at 8.71 Å. The spins form alternating (001) layers, 6.8 Å apart. The moments within atomic spheres, whose radii are about 0.4 of each atom's shortest bond and so grow with it, are Gd ±6.89 μB.", "No state is clearly lower than this one, of those found from seven collinear starts. On the structure relaxed from parallel spins, rougher runs with fewer k-points give the states these energies in meV per Gd, by the share of Gd–Gd pairs that are opposed: all at 4.36 Å, half at 7.30 Å and half at 9.89 Å, −2.4; none at 4.36 Å, half at 7.30 Å and all at 9.89 Å, −0.5; none at 4.36 Å, all at 7.30 Å and all at 9.89 Å, −0.4; this order (none at 4.36 Å, all at 7.30 Å and none at 9.89 Å), −0.3; parallel, 0. With the full k-points, and relaxed only where that promised a gain, this state lies 0.1 meV per Gd below parallel spins. Relaxing this order promised next to no gain, so its structure is the one to which the parallel start relaxed. The gap depends on the order: in BEEF-vdW and on the same k-points, the other state, with a net moment of 7.0 μB per formula unit, has a gap that is 0.05 eV narrower. The list leaves out further states, from −0.2 up.", "Band gap (BEEF-vdW): 1.13 eV, direct, at Γ."]}, "run_times": {"this_calculation": ["VASP, BEEF-vdW single point, 15 runs (spin-polarised): from 1.7 min (18 atoms, 10 k-points, light settings) to 25 min (36 atoms, 30 k-points) on 32 vCPUs, summing to 2.0 h.", "The learned potential PET-OMat, finite-difference Hessian to precondition DFT's relaxation (18 atoms): 11 s on 4 vCPUs (AMD EPYC).", "VASP, BEEF-vdW relaxation (18 atoms, 10 k-points, spin-polarised, 6 steps): 18 min on 32 vCPUs (AMD EPYC).", "VASP, BEEF-vdW single point with band energies (18 atoms, 60 k-points, bands at 91 k-points, spin-polarised): 41 min on 32 vCPUs (AMD EPYC).", "Together these used 94 vCPU-hours."]}}